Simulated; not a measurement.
{"formula": "Dy3CuGeSe7", "space_group": "P6_3", "property": "elastic stiffness", "method": {"name": "r²SCAN, from the stresses under strains of about 1% with the atoms relaxed, at 0 K", "program": "our DFT code", "known_error": "In our tests of r²SCAN on semiconductors and insulators without moments, the bulk modulus was typically 6% from the measured one (167 crystals), and the shear modulus 4%, mostly too high (57)."}, "notes": ["The constants are the independent ones, in Voigt's notation, with x along a and y in the plane of a and b.", "The first three moduli are a polycrystal's, as Hill's means of Reuss's and Voigt's bounds, and they give the sound speeds and the Debye temperature. The hydrostatic bulk modulus is a single crystal's, in the limit of zero pressure. The minimum conductivity is Cahill's estimate of what vibrations alone would carry in the same solid fully disordered, at high temperature, and isn't the crystal's.", "An elastically stable crystal can still have unstable vibrations.", "With 4f held in the core, any softening from those electrons' order or their response to a strain is left out. In our tests on 19 such crystals of trivalent lanthanides, eight of them elements, the bulk modulus was typically 4% from the measured one.", "The remaining notes are on the crystal's structure and ground state.", "Dy is calculated as trivalent, with its 4f electrons held in the core, so their moment and levels are left out. Its PAW file is pslibrary's, regenerated with an added f projector that was set by agreement with VASP.", "r²SCAN puts Cu's and Ag's filled d levels too high, so such a compound's gap is typically 0.6 to 1.1 eV too narrow, and can close."], "values": {"bulk_modulus_GPa": 56.8, "shear_modulus_GPa": 27.2, "young_modulus_GPa": 70.5, "poisson_ratio": 0.29, "elastically_stable": true, "elastic_constants_GPa": {"C11": 110, "C12": 38.4, "C13": 46.1, "C33": 56.4, "C44": 32.4}, "density_g_per_cm3": 6.98, "hydrostatic_bulk_modulus_GPa": 53.7, "bulk_modulus_bounds_GPa": [53.7, 59.8], "shear_modulus_bounds_GPa": [24.5, 29.9], "universal_anisotropy_index": 1.2, "bulk_over_shear_modulus": 2.08, "young_moduli_along_x_y_z_GPa": [72.8, 72.8, 27.9], "linear_compressibilities_along_x_y_z_per_TPa": [2.48, 2.48, 13.7], "longitudinal_sound_speed_km_per_s": 3.65, "transverse_sound_speed_km_per_s": 1.98, "mean_sound_speed_km_per_s": 2.2, "debye_temperature_K": 230, "minimum_lattice_thermal_conductivity_W_per_m_K": 0.52}, "measured": ["Measured: density 7.118 g/cm³ (hexagonal, single crystal, calculated from X-ray cell)."], "structure": {"cell": {"a": 10.234, "c": 6.168}, "sites": [["Dy", "6c", 0.1411, 0.3574, 0], ["Cu", "2a", 0, 0, 0.4271], ["Ge", "2b", "1/3", "2/3", 0.5832], ["Se", "2b", "1/3", "2/3", 0.2031], ["Se", "6c", 0.0931, 0.5719, 0.746], ["Se", "6c", 0.107, 0.262, 0.4485]], "relaxed_in": "r²SCAN", "starting_structure": "a measured one from the Crystallography Open Database"}, "ground_state": {"method": "r²SCAN", "program": "our DFT code", "energy_above_hull_meV_per_atom": 7, "magnetic_order_without_4f_moments": "none"}, "run_times": {"this_property": ["Our DFT code, r²SCAN relaxation in a fixed cell for the elastic constants, 5 runs (24 atoms, 45 k-points): from 13 s (1 step) to 2.5 min (5 steps) on 16 vCPUs, summing to 6.1 min."]}}